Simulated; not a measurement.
{"formula": "Y4GaAlO", "space_group": "Cmcm", "property": "optical response and colour of a metal", "method": {"name": "r²SCAN", "program": "dft", "known_error": "In our tests on 21 metals, its reflectance near 633 nm missed the measured one by 4 percentage points in the median, but by 19 to 28 in copper, TiN and AuAl₂, and in an earlier test by 38 in VN."}, "notes": ["The spectrum is that of independent particles, without local fields or spin–orbit coupling. The free electrons' damping isn't calculated, but taken as 0.1 eV. The transitions between bands are smeared by 0.1 eV, and their lifetimes, which would smooth peaks and dips, are left out.", "A reflectance is a flat surface's at normal incidence, and the colour is that of its mirror reflection in daylight. They and ε are means over polarisations. The film is free-standing and has that mean ε, and the sunlight is AM1.5G. The sphere is far smaller than the wavelength, and a value for a range is a mean over photon energy. The dip is the lowest clear local minimum from 390 to 750 nm, and its place is only rough.", "The lowest plasmon is taken as the first energy at which ε₁ rises through zero with an ε₂ under 2, or under 5 if that zero is sharp. The strongest peak of energy loss can lie far higher."], "structure": {"cell": {"a": 6.442, "b": 15.924, "c": 6.444}, "sites": [["Y", "4c", 0, 0.0727, 0.25], ["Y", "4c", 0, 0.4187, 0.25], ["Y", "8d", 0.25, 0.25, 0], ["Ga", "4c", 0, 0.8837, 0.25], ["Al", "4c", 0, 0.6126, 0.25], ["O", "4c", 0, 0.2552, 0.25]], "relaxed_in": "r²SCAN", "starting_structure": "a calculated one from the Alexandria database"}, "values": {"unscreened_plasma_energy_of_free_electrons_eV": 1.52, "least_unscreened_plasma_energy_over_polarisations_eV": 1.37, "polarisation_of_plasmon_and_onset": "along b", "lowest_plasmon_eV": 3.99, "interband_onset_eV": null, "width_of_clear_window_above_plasmon_eV": 0.0, "reflectance_percent": {"450 nm": 47, "550 nm": 47, "633 nm": 52, "650 nm": 52}, "permittivity_at_633_nm": {"ε1": -2.1, "ε2": 16}, "dip_in_reflectance": {"wavelength_nm": 510, "reflectance_percent": 43}, "interband_ε2": {"0.5 eV": 25, "0.75 eV": 37, "1 eV": 36, "1.25 eV": 34, "1.5 eV": 22, "2 eV": 15, "3 eV": 7.3, "5 eV": 6.2}, "plasmonic_quality_−ε1/ε2_at_633_nm": 0.13, "colour_CIELAB": {"L*": 75, "a*": 5, "b*": 2, "C*": 5}, "sunlight_absorbed_by_an_opaque_piece_percent": 47, "daylight_through_a_10_nm_film_percent": 35, "width_of_hyperbolic_range_eV": 0.0, "absorption_of_a_small_sphere_in_water_um2_per_um3": {"400 to 700 nm": 23, "700 to 1350 nm": 5.8}, "mean_interband_ε2_from_800_to_2500_nm": 32}, "ground_state": {"method": "r²SCAN", "program": "dft", "energy_above_hull_meV_per_atom": 79, "magnetic_order": "none"}, "notes_on_the_results": {"notes": ["The free electrons' plasma energy is 1.52 eV (1.4 along a, 1.8 along b and 1.4 along c). The plasmon is given for light polarised along b, where the crystal conducts best. That polarisation's ε₁ first rises through zero at 0.33 eV, but with an ε₂ of 38 that is too damped to count as a plasmon. The lowest zero that is sharp, or has little loss, is the plasmon at 3.99 eV. By axis, the lowest plasmons are: none under 8 eV (a zero at 0.13 eV is too damped) along a, 3.99 eV (a zero at 0.33 eV is too damped) along b and none under 8 eV (a zero at 0.12 eV is too damped) along c.", "Up to 8 eV, the mean ε₂ of the transitions between bands has local peaks of 39 at 0.9 eV and 9.6 at 3.6 eV. For light polarised along b, the ε₂ of the transitions between bands is already over 1 at 0.3 eV, the lowest energy that is looked at, so no onset is given. It is over 1 at the plasmon, so no clear window, in which it would stay under 1, opens there.", "At 633 nm, depending on the polarisation, it reflects 50% along a, 57% along b and 51% along c, a contrast of 7 points.", "Between 0.5 and 5 eV, a small sphere of it in water absorbs with its most prominent peak at 3.00 eV, where its cross-section for each volume is 38 μm² per μm³ and ε is −1.1 + 7.5i for the polarisation that absorbs most. By 5 eV that cross-section has risen further, to 66. The sphere's plasmon needs ε₁ near −3.5 and a small ε₂.", "From 3.99 eV to 5.88 eV, ε₁ is negative for one polarisation and positive for another, and that is the widest of several such stretches. But to count as hyperbolic it has to be larger in size than ε₂ in both, and no such range is 0.05 eV wide. Within that stretch it comes nearest at 4.64 eV, where ε is −1.6 + 6.4i along a, 1.6 + 4.9i along b and −1.3 + 6.3i along c."]}, "run_times": {"this_property": ["r²SCAN single point with independent-particle optics (14 atoms, 200 k-points, 100-point k-mesh for the optics, 200 bands, k·p interpolation between the k-points): 1.9 min on 4 vCPUs (AMD EPYC)."]}}